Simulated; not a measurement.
{"formula": "NiPt5P", "space_group": "P4/mmm", "property": "relaxed structure and formation energy", "method": {"name": "r²SCAN", "program": "our DFT code", "known_error": "On magnetic metals in our tests, it missed measured formation enthalpies by 0.08 eV per atom and volumes by 2% on average. Its competing phases and elements may have used any of our builds. Put on one zero, their energies agreed within 0.13 meV per atom in nine of ten, but about one magnetic run in fifty ended in another state."}, "notes": ["A learned potential took the relaxation's first steps, and DFT finished it. No distortion of lower symmetry was looked for, except any that an order of spins or orbitals brings, so the crystal may be unstable against one.", "The hull is built from a list of measured and predicted phases of these elements, in the same method. Most of those were relaxed by a learned potential and then loosely by DFT, which in a few left the potential's cell as it was.", "In our tests the cohesive energies of 22 transition metals missed by 0.4 eV per atom on average, and a compound carries its elements' errors in proportion.", "The states at the Fermi level are averaged over about 0.1 eV.", "A label such as Pt1 counts that element's sites, in the structure's order.", "The formation energy is relative to ferromagnetic fcc Ni, fcc Pt and black P (measured enthalpies usually start from red P or else from white P, which lies higher).", "Our list of phases has no other structure of this formula, so none was compared.", "A non-collinear magnetic order, of which none was calculated, may be lower.", "r²SCAN can give a metal moments that are too large, or that the real one lacks, and can choose the wrong order."], "caution": "Some of these results are doubtful; see the notes after them.", "values": {"formation_energy_eV_per_atom": -0.267, "energy_above_hull_meV_per_atom": 11, "cohesive_energy_eV_per_atom": 5.47, "band_gap_eV": 0.0, "states_at_fermi_level_per_eV_per_atom": 0.48, "unenhanced_sommerfeld_coefficient_mJ_per_K2_per_mol_of_atoms": 1.13, "density_g_per_cm3": 17.01, "volume_Å3_per_atom": 14.86, "magnetic_order": "antiferromagnetic", "kind_of_order_is_decided_in_this_method": true, "net_moment_μB_per_formula_unit": 0.0, "formation_energy_with_spin_orbit_eV_per_atom": -0.237, "band_gap_with_spin_orbit_eV": 0.0, "states_at_fermi_level_with_spin_orbit_per_eV_per_atom": 0.51, "dimensions_of_bonding": 3, "is_polar": false, "nearest_neighbours_Å": {"Pt–P": 2.43, "Ni–Pt": 2.75}, "neighbours": {"Ni": "12 Pt (4 at 2.75 and 8 at 2.78 Å) [cuboctahedron]", "Pt1": "4 Ni at 2.75 Å and 8 Pt at 2.78 Å [cuboctahedron]", "Pt2": "2 P at 2.43 Å (106° apart), 7 Pt (4 at 2.75, 2 at 2.78 and 1 at 2.92 Å) and 2 Ni at 2.78 Å", "P": "8 Pt at 2.43 Å [PPt₈ cube]"}, "shortest_distances_of_other_pairs_Å": {"Ni–Ni": 3.88}, "lowest_mixture_of_other_formulas": [{"formula": "Pt5P2", "space_group": "C2/c", "share_of_atoms": 0.5, "formation_energy_eV_per_atom": -0.445, "structure_is_from": "the Materials Project"}, {"formula": "NiPt2", "space_group": "I4/mmm", "share_of_atoms": 0.286, "formation_energy_eV_per_atom": -0.125, "structure_is_from": "Alexandria"}, {"formula": "Ni2Pt7", "space_group": "P-31m", "share_of_atoms": 0.214, "formation_energy_eV_per_atom": -0.093, "structure_is_from": "Alexandria"}], "energy_above_that_mixture_meV_per_atom": 11}, "structure": {"cell": {"a": 3.883, "c": 6.898}, "sites": [["Ni", "1a", 0, 0, 0], ["Pt", "1c", 0.5, 0.5, 0], ["Pt", "4i", 0, 0.5, 0.2886], ["P", "1d", 0.5, 0.5, 0.5]], "relaxed_in": "r²SCAN", "before_relaxation": {"source": "a calculated one from the Alexandria database", "space_group": "P4/mmm", "cell": {"a": 3.904, "c": 6.958}, "sites": [["Ni", "1a", 0, 0, 0], ["Pt", "1c", 0.5, 0.5, 0], ["Pt", "4i", 0, 0.5, 0.2883], ["P", "1d", 0.5, 0.5, 0.5]]}}, "notes_on_the_results": {"notes": ["The values with spin–orbit coupling rest on a further run, with no atom moved and the spins started along c. All the others leave it out. In our tests on six compounds, our DFT code and VASP differed by 0.01 eV per atom on average in the coupling's effect on the formation energy. The coupling's change in the states at the Fermi level is only rough, above all near a band's edge, since its tetrahedra aren't corrected for the bands' curvature.", "The relaxed crystal is itself among the listed phases, one from Alexandria.", "In its magnetic order, a distortion strains the crystal by up to 0.3% and shifts atoms by up to 0.02 Å, which is averaged out in the structure that is given.", "The search for the ground state has two passes, and its times and messages cover both. That descent is used where it ends clearly lower. The competing phases had no such descent, so a magnetic one may have a lower state too, which would raise the crystal against it.", "The filling of the orbitals can lower the symmetry, and so split sites and k-points that would be equivalent. The space group, polarity and names of k-points here are those of the structure with any slight distortion averaged out. To within 0.01 Å, the relaxed atoms themselves have the space group C2/m."]}, "run_times": {"relaxation_and_ground_state": ["The learned potential PET-OMat, first guess at the structure, which DFT may not use (7 atoms): 11 s on 4 vCPUs (AMD EPYC).", "Our DFT code, r²SCAN single point, 9 runs (spin-polarised): from 20 s (7 atoms, 100 k-points) to 1.9 min (7 atoms, 384 k-points, light settings) on 4 vCPUs (AMD EPYC), summing to 5.6 min.", "Our DFT code, r²SCAN single point, 3 runs (spin-polarised): from 28 s (14 atoms, 567 k-points) to 2.1 min (14 atoms, 192 k-points, light settings) on 16 vCPUs (AMD EPYC), summing to 4.0 min.", "Our DFT code, r²SCAN relaxation, 2 runs (spin-polarised): 38 s (14 atoms, 192 k-points, 4 steps) and 47 s (7 atoms, 384 k-points, 5 steps) on 16 vCPUs (AMD EPYC).", "Our DFT code, r²SCAN relaxation (7 atoms, 384 k-points, spin-polarised, 5 steps): 1.8 min on 4 vCPUs (Intel Xeon).", "Our DFT code, r²SCAN single point (7 atoms, 294 k-points, light settings): 6 s on 4 vCPUs (AMD EPYC).", "Our DFT code, r²SCAN search for the lowest filling of the orbitals (7 atoms, 100 k-points, spin-polarised): 28 s on 4 vCPUs (Intel Xeon).", "Our DFT code, r²SCAN relaxation, 5 runs (spin-polarised): from 71 s (7 atoms, 384 k-points, 4 steps) to 4.1 min (7 atoms, 864 k-points, 5 steps) on 4 vCPUs (Intel Xeon), summing to 13 min.", "Our DFT code, r²SCAN relaxation, 3 runs (spin-polarised): from 83 s (14 atoms, 432 k-points, 3 steps) to 6.0 min (28 atoms, 216 k-points, 4 steps) on 16 vCPUs (Intel Xeon), summing to 9.8 min.", "Our DFT code, r²SCAN single point, 12 runs (light settings): from 8 s (7 atoms, 300 k-points) to 4.4 min (28 atoms, 96 k-points, spin-polarised) on 4 vCPUs (Intel Xeon), summing to 14 min.", "Our DFT code, r²SCAN single point with band energies (14 atoms, 432 k-points, bands at 311 k-points, spin-polarised): 62 s on 16 vCPUs (Intel Xeon).", "Our DFT code, r²SCAN single point with density of states (14 atoms, 96 k-points, 768-point k-mesh for the density of states, spin-polarised): 1.9 min on 4 vCPUs (Intel Xeon).", "Our DFT code, r²SCAN+SOC single point with density of states (14 atoms, 96 k-points, 768-point k-mesh for the density of states): 4.7 min on 16 vCPUs (Intel Xeon).", "Together these used 8.1 vCPU-hours."]}}